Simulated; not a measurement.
{"formula": "LaNi2Ga2", "space_group": "P4/nmm", "property": "Bader charges", "method": {"name": "r²SCAN, with Bader's analysis of the density", "program": "our DFT code", "known_error": "In our tests on over 100 crystals, our DFT code's and VASP's mean charges of an element differed by 0.01 e in the median, and by about 0.3 e at most, in perchlorates, where our DFT code's match a calculation with all the electrons."}, "notes": ["Sites are numbered by element in the order of the structure's list, and are given only where an element's atoms differ by 0.05 e or more.", "A Bader charge is not an oxidation state: in a salt it's usually smaller, and in an alloy it also counts how the atoms share the space.", "Our own script averages the atoms' charges, and gives any maximum of the density on a bond between two like atoms of a non-metal or metalloid to those atoms.", "Electrons between the atoms, as in an electride, count as an atom's unless the density has a maximum there."], "structure": {"origin_choice": 2, "cell": {"a": 4.254, "c": 9.577}, "sites": [["La", "2c", 0.25, 0.25, 0.2439], ["Ni", "2a", 0.75, 0.25, 0], ["Ni", "2c", 0.25, 0.25, 0.6285], ["Ga", "2b", 0.75, 0.25, 0.5], ["Ga", "2c", 0.25, 0.25, 0.8824]], "relaxed_in": "r²SCAN", "starting_structure": "a calculated one from the Open Quantum Materials Database"}, "values": {"mean_charges_e": {"La": 1.52, "Ni": -0.62, "Ga": -0.14}, "charges_of_unlike_sites_e": {"Ni1": -0.52, "Ni2": -0.72, "Ga1": -0.1, "Ga2": -0.17}, "mean_basin_volumes_Å3": {"La": 21.1, "Ni": 16.1, "Ga": 16.6}}, "ground_state": {"method": "r²SCAN", "program": "our DFT code", "energy_above_hull_meV_per_atom": 9, "magnetic_order": "none"}, "run_times": {"this_property": ["Our DFT code, r²SCAN single point with Bader charges (10 atoms, 512 k-points): 37 s on 4 vCPUs (AMD EPYC)."]}}